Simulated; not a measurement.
{"formula": "Sb2Te2S", "space_group": "R-3m", "property": "point defect", "of": {"defect": "S on Te's site"}, "method": {"name": "HSE06 supercell at one k-point, with the atoms held where r²SCAN+rVV10 left them after a search in PBEsol, and corrected for its size", "program": "VASP 6.6.1, with our DFT code for the band gap and the permittivities, and pydefect 0.10.1 for the correction", "known_error": "This sort of defect wasn't checked systematically, but donors' levels deeper than 0.1 eV were 0.3 eV from measured ones on average, and anion vacancies' 0.5 eV."}, "notes": ["An electron that might trap itself beside it wasn't sought. Only the nearest neighbours are listed, so longer bonds may be left out.", "The remaining notes are on the crystal's structure and ground state.", "Without spin–orbit coupling, a narrow gap in r²SCAN+rVV10 of a compound of Sb, Te, Hg or Tl can be too wide as well as too narrow.", "With spin–orbit coupling a gap in r²SCAN+rVV10 is usually too narrow, so it needn't be nearer the real one than the gap without."], "caution": "Some of these results are doubtful; see the notes after them.", "values": {"host_band_gap_eV": 0.46, "stable_charges": [0], "transition_levels": []}, "structure": {"cell": {"a": 4.156, "c": 30.055}, "sites": [["Sb", "6c", 0, 0, 0.3887], ["Te", "6c", 0, 0, 0.2199], ["S", "3a", 0, 0, 0]], "relaxed_in": "r²SCAN+rVV10", "starting_structure": "a calculated one from the Alexandria database"}, "ground_state": {"method": "r²SCAN+rVV10", "program": "our DFT code", "energy_above_hull_meV_per_atom": 2, "magnetic_order": "none"}, "notes_on_the_results": {"notes": ["Charges from +2 to −2 were calculated, in a supercell of 50 atoms whose images lie 11.0 Å apart. There, at one mean-value k-point, away from Γ, VASP relaxed 15 defect structures with PBEsol, and then, with r²SCAN+rVV10, the best at each charge that the defect held. A relaxation stops, often at its first step in the second functional, once it is predicted to gain under 4 meV more in the first or 8 meV in the second, and that gain is counted. One that runs out of steps may have up to 50 meV left. The size correction (after Kumagai and Oba) uses a static permittivity of 17 to 156 by axis, from our DFT code's perturbation theory with r²SCAN. That functional gives this crystal a direct gap of only 0.30 eV, so the permittivity is a rough one, from a coarse k-mesh that avoids the points of high symmetry.", "VASP then ran HSE06 on one of the defect's structures and on the perfect cell, with the atoms held. Those are the states that were stable in r²SCAN or might become so, and the hybrid hasn't tested any other charge. The valence-band top is the perfect cell's highest level, moved by r²SCAN's step from its k-point to the true top, and the gap of 0.5 eV is HSE06's by our DFT code. Spin–orbit coupling is left out, and may narrow that gap by up to a few tenths of an eV.", "The defect is neutral at every Fermi level, with no level found in the gap. No positive state was found to be stable in the gap. No negative state was found to be stable in the gap.", "Counting from the valence-band top, the study from r²SCAN+rVV10's energies, in the same gap, has no level in the gap.", "At a charge of 0, it has 3 Sb at 2.66 to 2.68 Å, where Te had 3 Sb at 2.97 Å, and lies 0.4 Å off the site."]}, "run_times": {"this_property": ["Our DFT code, r²SCAN single point, 2 runs (5 atoms): 6 s (100 k-points) and 8 s (338 k-points) on 4 vCPUs (AMD EPYC).", "Our DFT code, r²SCAN single point with band energies, 4 runs (5 atoms): from 4 s (121 k-points, bands at 4 k-points) to 7 s (169 k-points, bands at 88 k-points) on 4 vCPUs (AMD EPYC), summing to 23 s.", "Our DFT code, HSE06 single point with band energies (5 atoms, 100 k-points, bands at 4 k-points): 38 s on 16 vCPUs (AMD EPYC).", "Our DFT code, r²SCAN DFPT permittivity and Born charges with their ground state (5 atoms, 64 k-points): 3.6 min on 4 vCPUs (AMD EPYC).", "Our DFT code, r²SCAN DFPT Γ-point phonons with their ground state (5 atoms, 64 k-points): 7.0 min on 4 vCPUs (AMD EPYC).", "pydefect, finite-size charge corrections, 14 runs: 2 to 4 s each on 4 vCPUs, summing to 43 s.", "Its runs, timed or not, include those on the perfect crystal, and the semilocal search for the defect's structures."]}}